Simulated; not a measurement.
{"material": "P-31m Ta₂N(0001) on Pm-3m PrB₆(111)", "family": "joints between two conductors", "design": {"substrate": "PrB6", "film": "Ta2N", "fit": 1}, "method": "One abrupt interface between two stoichiometric slabs in vacuum, at 0 K, with the film strained to the substrate. Indices are on the axes of each space group's standard setting. Each crystal was relaxed beforehand in r²SCAN+rVV10 in VASP. The learned potential PET-MAD ranked its faces and endings, and with D3 chose the arrangement, and but for magnetic metals and some other magnets set the film's thinning and inner displacements and each slab's far face, which DFT holds as they are. r²SCAN+rVV10 in our DFT code (PAW, 480 eV, dipole correction) relaxed up to 6 Å on each side of the interface, and the same atoms of each slab alone, for up to three pairs of endings. The values are those of the pair with the highest work of separation less the cost of its two cuts, which is the potential's less what the bare slabs gain in DFT.", "check_against_measurements": {"summary": "The works were compared with published values for 30 pairs. The 6 pairs of solid elements, whose values rest on estimated surface energies, were 0.27 J/m² off (root mean square), but the 24 of a metal on a carbide, nitride or boride, mostly measured as liquid drops and then raised by 28% (the median by which the solid metals' calculated surface energies exceed their liquids' measured surface tensions), were 1.3 J/m² too high on average, and their differences hardly beat predicting none (1.15 against 1.26 J/m²). The work functions of 41 faces, nearly all of elements, were 0.31 eV off, and 0.11 eV too low on average. Works between other compounds, and the distance, are unchecked. About a fifth of the library was added after this comparison: most of its magnets, ordered alloys and semimetals, every crystal of over 24 atoms, and those with Pr, Nd or a noble gas.", "properties": {"work of separation": {"bar": "missed, with an error in a change of 1.18 J/m², against a bar of 0.45 and 1.44 for predicting no change", "least_change_taken_as_resolved": "1.45 J/m²"}, "contact potential": {"bar": "missed, with an error in a change of 0.41 eV, against a bar of 0.30 and 0.82 for predicting no change", "least_change_taken_as_resolved": "0.45 eV"}}}, "warnings": ["The 4f electrons of Pr are held in the core, as for a trivalent atom, by pslibrary's PAW files with an added f projector that was set by agreement with VASP.", "Nothing tests how far the two crystals would react in time, or whether this interface could be grown. Other faces, endings or oxygen contents can give very different values."], "substrate": {"formula": "PrB6", "space_group": "Pm-3m", "lattice_lengths_A": [4.135, 4.135, 4.135], "face": "(111)", "cells_in_the_ending": 1, "outer_planes_before_relaxing": "B₃, Pr at 0.5 Å, B₃ at 1.0 Å, B₃ at 2.4 Å", "on_the_relaxed_bare_face": "each element's outermost atom lies at a depth of 0.0 Å for B and 0.5 Å for Pr", "bare_work_function_eV": 4.06}, "film": {"formula": "Ta2N", "space_group": "P-31m", "lattice_lengths_A": [5.279, 5.279, 4.923], "face": "(0001)", "cells_in_the_ending": 1, "outer_planes_before_relaxing": "Ta₃, N at 1.2 Å, Ta₃ at 2.4 Å", "on_the_relaxed_bare_face": "each element's outermost atom lies at a depth of 0.0 Å for Ta and 1.2 Å for N", "note": "The lattice lengths are the unstrained crystal's, and the bare levels the strained film's.", "bare_work_function_eV": 5.21}, "fit": "4 cells of Ta₂N(0001) on 3 of PrB₆(111), with [11-20] along [1-21], in 88.8 Å² and 213 atoms; the film is strained by −4.1% and −4.1% in the plane and +4.8% along its normal", "values": {"work_of_separation_J_per_m2": 4.43, "shortest_distance_across_A": 2.41, "contact_potential_eV": 1.15}, "standard_errors": {}, "definitions": {"work_of_separation_J_per_m2": "The energy to part the interface into two relaxed slabs, with the film still strained.", "shortest_distance_across_A": "The shortest distance between an atom of the substrate and one of the film.", "contact_potential_eV": "The film's work function less the substrate's, on the bare faces that join."}, "search": ["the learned potential PET-MAD, with D3's dispersion, relaxed 48 placings of 3 pairs of endings, and has a work of separation of 4.91 J/m² for this one", "PrB₆ ends, before relaxing and in one cell of its face, in B₃, Pr at 0.5 Å, B₃ at 1.0 Å, B₃ at 2.4 Å", "Ta₂N ends, before relaxing and in one cell of its face, in Ta₃, N at 1.2 Å, Ta₃ at 2.4 Å", "the potential has no spin, and was given La in place of Pr"], "other_endings": [], "bonding": "shortest distance across 2.41 Å (Ta–B, the film's atom first); contacts within 1.17 times their covalent radii and 0.7 Å of both atoms' shortest: Ta–B 40.5 per nm² at 2.41–2.57 Å", "structure": {"cell_A": [[0.0, 10.129, 0.0], [-8.772, -5.064, 0.0], [0.0, 0.0, 40.32]], "symbols": "B B B Pr B B B B B B Pr B B B B B B Pr B B B B B B Pr B B B B B B Pr B B B B B B Pr B B B B B B Pr B B B B B B Pr B B B B B B Pr B B B B B B Pr B B B B B B Pr B B B B B B Pr B B B B B B Pr B B B B B B Pr B B B B B B Pr B B B N N Ta Ta Ta N Ta Ta Ta N N Ta Ta Ta N Ta Ta Ta N N Ta Ta Ta N Ta Ta Ta N N Ta Ta Ta N Ta Ta Ta N N Ta Ta Ta N Ta Ta Ta N N Ta Ta Ta N Ta Ta Ta N N Ta Ta Ta N Ta Ta Ta N N Ta Ta Ta N Ta Ta Ta N N Ta Ta Ta N Ta Ta Ta N N Ta Ta Ta N Ta Ta Ta N N Ta Ta Ta N Ta Ta Ta N N Ta Ta Ta N Ta Ta Ta", "substrate_atoms": 105, "positions_from_the_learned_potential_A": [[-0.81, 0.46, 7.02], [-2.92, 4.14, 7.02], [-5.04, 0.46, 7.01], [-5.86, 3.38, 7.43], [-2.06, 1.19, 7.75], [-2.92, 2.68, 7.75], [-3.78, 1.19, 7.75], [-3.79, 2.19, 9.23], [-2.92, 0.69, 9.23], [-2.06, 2.19, 9.23], [-5.85, -0.0, 9.79], [-4.97, 2.87, 10.21], [-5.85, 4.39, 10.21], [-6.73, 2.87, 10.21], [-6.72, 3.88, 11.65], [-5.85, 2.37, 11.65], [-4.97, 3.88, 11.65], [-2.92, 1.69, 12.16], [-7.9, 4.56, 12.63], [-5.85, 1.02, 12.64], [-3.8, 4.56, 12.63], [-0.88, 0.51, 14.05], [-2.92, 4.05, 14.05], [-4.97, 0.51, 14.06], [-5.84, 3.36, 14.76], [-2.05, 1.19, 15.06], [-2.92, 2.7, 15.06], [-3.8, 1.18, 15.07], [-3.82, 2.21, 16.51], [-2.92, 0.66, 16.51], [-2.02, 2.21, 16.5], [-5.84, 0.0, 16.82], [-4.93, 2.84, 17.62], [-5.85, 4.42, 17.62], [-6.77, 2.84, 17.62], [-3.73, 5.53, 7.02], [-5.84, -0.93, 7.02], [-7.96, 5.53, 7.01], [-0.01, 3.38, 7.43], [-4.99, 6.26, 7.75], [-5.85, -2.39, 7.75], [-6.71, -3.87, 7.75], [-6.72, -2.87, 9.23], [-5.85, 5.75, 9.23], [-4.98, -2.87, 9.23], [-8.77, 5.06, 9.79], [-7.89, -2.19, 10.21], [-0.0, 4.39, 10.21], [-0.88, 2.87, 10.21], [-0.87, 3.88, 11.65], [-8.77, -2.7, 11.65], [-7.9, -1.18, 11.65], [-5.85, 6.75, 12.16], [-2.05, 4.56, 12.63], [-0.0, 1.02, 12.63], [-6.73, -0.5, 12.64], [-3.81, 5.58, 14.05], [-5.85, -1.01, 14.06], [-7.89, -4.55, 14.05], [-8.76, -1.69, 14.76], [-4.97, 6.25, 15.06], [-5.85, -2.36, 15.07], [-6.73, -3.88, 15.06], [-6.75, -2.86, 16.51], [-5.85, 5.71, 16.51], [-4.95, -2.86, 16.51], [-8.77, 5.06, 16.74], [-7.85, -2.21, 17.62], [-0.0, 4.44, 17.62], [-0.91, 2.86, 17.62], [-6.65, 0.46, 7.02], [-8.77, 4.14, 7.02], [-2.12, 5.53, 7.01], [-2.93, -1.69, 7.43], [-7.91, 1.19, 7.75], [-8.77, 2.68, 7.75], [-0.86, 6.26, 7.75], [-0.87, 7.26, 9.23], [-0.0, 5.75, 9.23], [-7.91, 2.19, 9.23], [-2.92, 5.06, 9.79], [-2.05, 7.94, 10.21], [-2.93, -0.67, 10.21], [-3.8, -2.19, 10.21], [-3.8, -1.18, 11.65], [-2.92, 7.43, 11.65], [-2.05, -1.18, 11.65], [-8.77, 1.69, 12.16], [-4.97, -0.5, 12.64], [-2.93, 6.08, 12.63], [-0.88, -0.5, 12.63], [-6.73, 0.51, 14.06], [-0.0, 9.11, 14.05], [-2.05, 5.57, 14.05], [-2.92, 8.44, 14.76], [-7.9, 1.18, 15.07], [-0.0, 7.77, 15.06], [-0.88, 6.25, 15.06], [-0.9, 7.28, 16.5], [-0.0, 5.72, 16.51], [-7.88, 2.21, 16.51], [-2.93, 5.07, 16.75], [-2.02, 7.92, 17.62], [-2.93, -0.62, 17.62], [-3.85, -2.21, 17.62], [-2.94, 5.07, 33.31], [-4.39, -2.52, 33.3], [-5.86, -1.7, 32.29], [-2.95, -1.67, 32.28], [-4.39, 5.92, 32.29], [-1.47, 7.6, 30.96], [-5.85, -3.38, 29.74], [-4.39, -0.84, 29.75], [-2.93, 6.76, 29.74], [-2.93, 5.07, 28.44], [-4.39, -2.53, 28.44], [-5.85, -1.68, 27.13], [-2.92, 8.44, 27.13], [-4.4, 5.91, 27.13], [-1.47, 7.6, 25.86], [-5.85, -3.37, 24.59], [-4.38, -0.84, 24.62], [-2.91, 6.74, 24.58], [-2.93, 5.07, 23.22], [-4.37, 7.6, 23.3], [-5.85, -1.65, 22.07], [-2.89, 8.42, 21.98], [-4.41, 5.96, 21.94], [-1.36, 7.54, 20.67], [-5.85, -3.37, 18.9], [-4.35, -0.87, 19.57], [-2.92, 6.75, 19.51], [-7.33, -2.53, 33.31], [-0.01, 5.07, 33.3], [-1.47, 5.9, 32.29], [-7.33, 0.86, 32.28], [-0.0, 3.39, 32.29], [-5.86, 0.0, 30.96], [-1.46, 4.22, 29.74], [-0.0, 6.76, 29.75], [-7.31, -0.84, 29.74], [-7.32, -2.53, 28.44], [-0.01, 5.07, 28.44], [-1.47, 5.92, 27.13], [-7.31, 0.84, 27.13], [-0.01, 3.38, 27.13], [-5.85, 0.0, 25.86], [-1.49, 4.21, 24.58], [-0.01, 6.76, 24.59], [-7.32, -0.85, 24.62], [-7.34, -2.53, 23.3], [-0.02, 5.05, 23.3], [-1.42, 5.9, 21.94], [-7.28, 0.83, 22.07], [-0.04, 3.36, 21.98], [-5.85, 0.0, 20.77], [-1.48, 4.22, 19.51], [-8.77, 1.69, 18.9], [-7.36, -0.87, 19.57], [-7.33, 2.54, 33.31], [-0.01, 0.01, 33.3], [-1.47, 0.83, 32.29], [-7.33, -4.2, 32.28], [-0.0, 8.46, 32.29], [-5.86, 5.07, 30.96], [-1.46, -0.84, 29.74], [-0.0, 1.69, 29.75], [-7.31, 4.22, 29.74], [-7.32, 2.54, 28.44], [-0.01, 0.0, 28.44], [-1.47, 0.85, 27.13], [-7.31, 5.91, 27.13], [-0.01, 8.44, 27.13], [-5.85, 5.07, 25.86], [-1.45, 9.27, 24.58], [-0.03, 1.68, 24.58], [-7.31, 4.24, 24.58], [-7.3, 2.56, 23.3], [-0.01, 0.0, 23.22], [-1.52, 0.84, 21.94], [-7.3, -4.17, 21.94], [-8.74, 3.34, 21.94], [-5.85, 5.19, 20.66], [-1.46, 9.28, 19.51], [-0.01, 1.69, 19.51], [-7.32, 4.23, 19.51], [-2.94, 0.01, 33.31], [-4.39, 2.54, 33.3], [-5.86, 3.37, 32.29], [-2.95, 3.39, 32.28], [-4.39, 0.86, 32.29], [-1.47, 2.54, 30.96], [-5.85, 1.69, 29.74], [-4.39, 4.22, 29.75], [-2.93, 1.69, 29.74], [-2.93, 0.0, 28.44], [-4.39, 2.54, 28.44], [-5.85, 3.38, 27.13], [-2.92, 3.38, 27.13], [-4.4, 0.85, 27.13], [-1.47, 2.53, 25.86], [-5.85, 1.7, 24.62], [-4.39, 4.25, 24.58], [-2.93, 1.69, 24.59], [-2.92, -0.02, 23.3], [-4.4, 2.56, 23.3], [-5.85, 3.42, 21.98], [-2.96, 3.34, 21.94], [-4.42, 0.83, 22.07], [-1.57, 2.48, 20.67], [-5.85, 1.74, 19.57], [-4.39, 4.23, 19.51], [-2.93, 1.69, 18.9]], "relaxed_positions_A": [[-0.81, 0.46, 7.02], [-2.92, 4.14, 7.02], [-5.04, 0.46, 7.01], [-5.86, 3.38, 7.43], [-2.06, 1.19, 7.75], [-2.92, 2.68, 7.75], [-3.78, 1.19, 7.75], [-3.79, 2.19, 9.23], [-2.92, 0.69, 9.23], [-2.06, 2.19, 9.23], [-5.85, -0.0, 9.79], [-4.97, 2.87, 10.21], [-5.85, 4.39, 10.21], [-6.73, 2.87, 10.21], [-6.72, 3.88, 11.65], [-5.85, 2.37, 11.65], [-4.97, 3.88, 11.65], [-2.92, 1.69, 12.16], [-7.9, 4.56, 12.61], [-5.85, 1.01, 12.62], [-3.8, 4.56, 12.62], [-0.88, 0.5, 14.05], [-2.92, 4.04, 14.04], [-4.97, 0.51, 14.05], [-5.85, 3.37, 14.7], [-2.05, 1.17, 15.03], [-2.93, 2.7, 15.03], [-3.8, 1.18, 15.03], [-3.84, 2.22, 16.47], [-2.92, 0.63, 16.48], [-2.02, 2.21, 16.47], [-5.85, 0.0, 16.8], [-4.94, 2.86, 17.62], [-5.84, 4.43, 17.6], [-6.76, 2.85, 17.62], [-3.73, 5.53, 7.02], [-5.84, -0.93, 7.02], [-7.96, 5.53, 7.01], [-0.01, 3.38, 7.43], [-4.99, 6.26, 7.75], [-5.85, -2.39, 7.75], [-6.71, -3.87, 7.75], [-6.72, -2.87, 9.23], [-5.85, 5.75, 9.23], [-4.98, -2.87, 9.23], [-8.77, 5.06, 9.79], [-7.89, -2.19, 10.21], [-0.0, 4.39, 10.21], [-0.88, 2.87, 10.21], [-0.87, 3.88, 11.65], [-8.77, -2.7, 11.65], [-7.9, -1.18, 11.65], [-5.85, 6.75, 12.16], [-2.05, 4.56, 12.61], [-0.0, 1.02, 12.62], [-6.73, -0.51, 12.62], [-3.8, 5.57, 14.05], [-5.85, -1.02, 14.05], [-7.89, -4.55, 14.04], [-8.77, -1.68, 14.7], [-4.96, 6.25, 15.03], [-5.84, -2.36, 15.03], [-6.73, -3.88, 15.03], [-6.76, -2.85, 16.47], [-5.84, 5.71, 16.47], [-4.93, -2.85, 16.48], [-8.76, 5.07, 16.76], [-7.87, -2.22, 17.62], [-0.0, 4.42, 17.62], [-0.91, 2.84, 17.6], [-6.65, 0.46, 7.02], [-8.77, 4.14, 7.02], [-2.12, 5.53, 7.01], [-2.93, -1.69, 7.43], [-7.91, 1.19, 7.75], [-8.77, 2.68, 7.75], [-0.86, 6.26, 7.75], [-0.87, 7.26, 9.23], [-0.0, 5.75, 9.23], [-7.91, 2.19, 9.23], [-2.92, 5.06, 9.79], [-2.05, 7.94, 10.21], [-2.93, -0.67, 10.21], [-3.8, -2.19, 10.21], [-3.8, -1.18, 11.65], [-2.92, 7.43, 11.65], [-2.05, -1.18, 11.65], [-8.77, 1.69, 12.16], [-4.97, -0.51, 12.62], [-2.92, 6.08, 12.61], [-0.88, -0.51, 12.61], [-6.73, 0.51, 14.05], [0.0, 9.11, 14.04], [-2.04, 5.57, 14.04], [-2.93, 8.44, 14.7], [-7.89, 1.18, 15.02], [0.01, 7.77, 15.02], [-0.87, 6.24, 15.02], [-0.91, 7.28, 16.46], [-0.0, 5.7, 16.47], [-7.86, 2.22, 16.47], [-2.92, 5.06, 16.76], [-2.01, 7.91, 17.6], [-2.92, -0.64, 17.63], [-3.83, -2.22, 17.63], [-2.94, 5.07, 33.31], [-4.39, -2.52, 33.3], [-5.86, -1.7, 32.29], [-2.95, -1.67, 32.28], [-4.39, 5.92, 32.29], [-1.47, 7.6, 30.96], [-5.85, -3.38, 29.74], [-4.39, -0.84, 29.75], [-2.93, 6.76, 29.74], [-2.93, 5.07, 28.44], [-4.39, -2.53, 28.44], [-5.85, -1.68, 27.13], [-2.92, 8.44, 27.13], [-4.4, 5.91, 27.13], [-1.47, 7.6, 25.86], [-5.86, -3.36, 24.62], [-4.38, -0.85, 24.63], [-2.93, 6.74, 24.6], [-2.93, 5.07, 23.26], [-4.39, 7.6, 23.33], [-5.86, -1.66, 22.08], [-2.92, 8.44, 22.05], [-4.41, 5.95, 21.98], [-1.4, 7.56, 20.77], [-5.85, -3.37, 18.67], [-4.32, -0.88, 19.6], [-2.88, 6.72, 19.56], [-7.33, -2.53, 33.31], [-0.01, 5.07, 33.3], [-1.48, 5.9, 32.29], [-7.33, 0.86, 32.28], [-0.0, 3.39, 32.29], [-5.86, 0.0, 30.96], [-1.47, 4.22, 29.74], [-0.0, 6.76, 29.75], [-7.31, -0.84, 29.74], [-7.32, -2.53, 28.44], [-0.01, 5.07, 28.44], [-1.47, 5.92, 27.13], [-7.31, 0.84, 27.13], [-0.01, 3.38, 27.13], [-5.85, 0.0, 25.86], [-1.49, 4.23, 24.6], [0.0, 6.75, 24.61], [-7.33, -0.85, 24.63], [-7.33, -2.53, 23.33], [-0.01, 5.06, 23.33], [-1.43, 5.9, 21.99], [-7.3, 0.84, 22.08], [-0.03, 3.37, 22.05], [-5.85, 0.0, 20.75], [-1.5, 4.21, 19.55], [-8.74, 1.67, 18.64], [-7.38, -0.88, 19.59], [-7.33, 2.54, 33.31], [-0.01, 0.01, 33.3], [-1.48, 0.83, 32.29], [-7.33, -4.2, 32.28], [-0.0, 8.46, 32.29], [-5.86, 5.07, 30.96], [-1.47, -0.84, 29.74], [-0.0, 1.69, 29.75], [-7.31, 4.22, 29.74], [-7.32, 2.54, 28.44], [-0.01, 0.0, 28.44], [-1.47, 0.85, 27.13], [-7.31, 5.91, 27.13], [-0.01, 8.44, 27.13], [-5.85, 5.07, 25.86], [-1.46, 9.29, 24.6], [-0.01, 1.68, 24.6], [-7.33, 4.24, 24.6], [-7.31, 2.54, 23.33], [-0.01, 0.01, 23.26], [-1.51, 0.84, 21.98], [-7.3, -4.17, 21.97], [-8.75, 3.35, 21.99], [-5.85, 5.17, 20.74], [-1.42, 9.26, 19.56], [-0.02, 1.66, 19.56], [-7.32, 4.26, 19.55], [-2.94, 0.01, 33.31], [-4.39, 2.54, 33.3], [-5.86, 3.37, 32.29], [-2.95, 3.39, 32.28], [-4.39, 0.86, 32.29], [-1.47, 2.54, 30.96], [-5.85, 1.69, 29.74], [-4.39, 4.22, 29.75], [-2.93, 1.69, 29.74], [-2.93, 0.0, 28.44], [-4.39, 2.54, 28.44], [-5.85, 3.38, 27.13], [-2.92, 3.38, 27.13], [-4.4, 0.85, 27.13], [-1.47, 2.53, 25.86], [-5.86, 1.71, 24.63], [-4.38, 4.24, 24.6], [-2.95, 1.69, 24.62], [-2.93, -0.0, 23.33], [-4.4, 2.54, 23.33], [-5.86, 3.4, 22.05], [-2.96, 3.34, 21.97], [-4.41, 0.84, 22.08], [-1.55, 2.48, 20.73], [-5.85, 1.77, 19.59], [-4.37, 4.26, 19.56], [-2.93, 1.69, 18.67]], "largest_force_eV_per_A": 0.07}, "run_times": ["structure search with the learned potential PET-MAD and D3 (213 atoms): 478 s on 16 vCPUs (Intel Xeon).", "r²SCAN+rVV10 relaxation of a slab in our DFT code, 3 runs (105 to 213 atoms): 84 to 492 s each on 16 vCPUs (AMD EPYC, Intel Xeon).", "r²SCAN+rVV10 single point of a slab in our DFT code (213 atoms): 171 s on 60 vCPUs (AMD EPYC).", "r²SCAN+rVV10 single point of a slab in our DFT code, 2 runs (105 to 108 atoms): 29 to 151 s each on 16 vCPUs (AMD EPYC)."]}